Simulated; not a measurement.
{"formula": "KCeS2", "space_group": "R-3m", "property": "band gap and magnetic moments under pressure", "method": {"name": "r²SCAN+rVV10, from cells of slightly less and more volume with the shape and atoms relaxed, at 0 K", "program": "dft", "known_error": "In our tests of r²SCAN on nine mostly stiff crystals without moments, the gap's dE/d ln V was on average 1.0 eV from the measured one and its dE/dP 7 meV per GPa, though a soft crystal's error per GPa can be many times that, and those tests say nothing of a magnet's slopes."}, "notes": ["The remaining notes are on the crystal's structure and ground state.", "r²SCAN leaves the 4f electron of trivalent Ce at the Fermi level, which can make an insulator a metal. A partly filled 4f shell has several states in r²SCAN, and a calculation can end in one that is up to 0.1 eV per atom above the lowest.", "r²SCAN+rVV10 can choose the wrong magnetic order, or give one to a crystal that really has none."], "caution": "The crystal's structure or ground state is in some doubt; see the notes after the results.", "values": {"gap_slope_with_pressure_meV_per_GPa": -100, "gap_slope_with_log_volume_eV": 4.25, "least_direct_gap_slope_with_log_volume_eV": 4.18, "log_moment_slope_with_log_volume": 0.08, "hydrostatic_bulk_modulus_GPa": 42.4}, "structure": {"cell": {"a": 4.219, "c": 21.747}, "sites": [["K", "3a", 0, 0, 0], ["Ce", "3b", 0, 0, 0.5], ["S", "6c", 0, 0, 0.2368]], "relaxed_in": "r²SCAN+rVV10", "starting_structure": "a calculated one from the Materials Project"}, "ground_state": {"method": "r²SCAN+rVV10", "program": "dft", "energy_above_hull_meV_per_atom": 0, "band_gap_eV": 0.8, "magnetic_order": "ferromagnetic", "kind_of_order_is_decided_in_this_method": false}, "notes_on_the_results": {"notes": ["With 2% less and more volume (steps of 0.02 in ln V), and the shape and atoms relaxed, in the same magnetic order, the pressure changes by +0.89 and −0.81 GPa, which is a bulk modulus of 42.4 GPa. Each 1% of volume changes a by 0.27% and c by 0.46%.", "The r²SCAN+rVV10 gap changes by −86 meV when squeezed and by +84 meV when stretched, so dE/d ln V is 4.25 eV and dE/dP is −100.1 meV per GPa.", "The least direct gap changes by −85 meV when squeezed and by +83 meV when stretched, so its dE/d ln V is 4.18 eV and its dE/dP is −98.6 meV per GPa.", "The integral of the spin density's size, which is 0.28 μB per atom, changes by −0.16% when squeezed and by +0.16% when stretched, so d ln m/d ln V is 0.08. The net moment doesn't change.", "The remaining notes are on the crystal's structure and ground state.", "The magnetic order is undecided, since the lowest states are too close to rank with confidence.", "The gap depends on the order: in r²SCAN+rVV10 and on the same k-points, another state, with opposed spins and no net moment, has a gap that is 0.07 eV wider.", "Beside the open 4f shell of trivalent Ce, the gap in r²SCAN+rVV10 usually opens at the 4f levels, and one of this size was typically a third of HSE06's in our tests."]}, "run_times": {"this_property": ["r²SCAN+rVV10 relaxation in a fixed cell, 5 runs (4 atoms, 392 k-points, spin-polarised): from 18 s (1 step) to 34 s (3 steps) on 16 vCPUs (AMD EPYC), summing to 2.2 min.", "r²SCAN+rVV10 single point with band energies, 3 runs (4 atoms, 392 k-points, bands at 41 k-points, spin-polarised): 26 to 30 s each on 4 vCPUs (AMD EPYC), summing to 84 s.", "Together these used 41 vCPU-minutes."]}}